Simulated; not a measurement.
{"formula": "As2S3", "space_group": "P2_1/c", "property": "point defect", "of": {"defect": "Sn on As's site", "site": ["As", "4e", 0.3762, 0.179, 0.0129]}, "method": {"name": "DD-RSH-CAM supercell at one k-point, with the atoms held where r²SCAN+rVV10 left them after a search in PBEsol, and corrected for its size", "program": "VASP 6.6.1, with our DFT code for the band gap and the permittivities, and pydefect 0.10.1 for the correction", "known_error": "Seventeen donors' levels were 0.19 eV from measured ones on average, but the six deeper than 0.1 eV were 0.4 off and the worst 1.7."}, "notes": ["VASP then ran DD-RSH-CAM on four of the defect's structures and on the perfect cell, with the atoms held. Those are the states that were stable in r²SCAN or might become so, and the hybrid hasn't tested any other charge. The valence-band top is the perfect cell's highest level, moved by r²SCAN's step from its k-point to the true top, and the gap of 3.0 eV is DD-RSH-CAM's by our DFT code. DD-RSH-CAM's share of exact exchange falls from 100% at short range to 14% at long range, which is the inverse of the crystal's electronic permittivity, and is half way between at 0.4 Å.", "Only the nearest neighbours are listed, so longer bonds may be left out.", "The remaining notes are on the crystal's structure and ground state.", "The gap in r²SCAN+rVV10 is typically 20 to 30% too narrow, by our tests."], "values": {"host_band_gap_eV": 3.03, "stable_charges": [1, 0, -1], "transition_levels": [{"charges": "+1/0", "above_valence_band_eV": 0.96, "below_conduction_band_eV": 2.07}, {"charges": "0/-1", "above_valence_band_eV": 1.28, "below_conduction_band_eV": 1.75}]}, "structure": {"cell": {"a": 4.28, "b": 9.634, "c": 12.196, "beta": 110.07}, "sites": [["As", "4e", 0.0992, 0.3075, 0.2342], ["As", "4e", 0.3762, 0.179, 0.0129], ["S", "4e", 0.0569, 0.7061, 0.1224], ["S", "4e", 0.1672, 0.1028, 0.1517], ["S", "4e", 0.3865, 0.6222, 0.9007]], "relaxed_in": "r²SCAN+rVV10", "starting_structure": "a measured one from the Crystallography Open Database"}, "ground_state": {"method": "r²SCAN+rVV10", "program": "our DFT code", "energy_above_hull_meV_per_atom": 0, "magnetic_order": "none"}, "notes_on_the_results": {"notes": ["Charges from +1 to −1 were calculated, in a supercell of 60 atoms whose images lie 9.6 Å apart. There, at one mean-value k-point, away from Γ, VASP relaxed eight defect structures with PBEsol, and then, with r²SCAN+rVV10, the best at each charge that the defect held. A relaxation stops, often at its first step in the second functional, once it is predicted to gain under 4 meV more in the first or 8 meV in the second, and that gain is counted. One that runs out of steps may have up to 50 meV left. The size correction (after Kumagai and Oba) uses a static permittivity of 5.7 to 12.7 by axis. Of two sites it is on the one that is lowest at a charge of −1, by 0.09 eV in PBEsol. Its other charges were started only there, and on another site its levels may differ.", "As the Fermi level rises through the gap, the defect's charge goes from +1 to 0, then −1. (+1/0) lies 0.96 eV above the valence-band top and 2.07 eV below the conduction-band bottom. (0/−1) lies 1.28 eV above the valence-band top and 1.75 eV below the conduction-band bottom.", "Counting from the valence-band top, the study from r²SCAN+rVV10's energies, in HSE06's gap of 2.7 eV, has (+1/0) at 0.67 eV; (0/−1) at 1.04 eV. That puts (+1/0) 2.05 eV and (0/−1) 1.68 eV below HSE06's conduction-band bottom.", "At a charge of −1, it has 3 S at 2.53 to 2.62 Å, where As had 3 S at 2.25 to 2.30 Å, and lies 0.3 Å off the site. At a charge of 0, with one unpaired electron and 43% of the atoms' spin on one Sn, it has 3 S at 2.45 to 2.51 Å, where As had 3 S at 2.25 to 2.30 Å. At a charge of +1, it has 4 S at 2.37 to 2.60 Å, where As had 3 S at 2.25 to 2.30 Å, and lies 0.4 Å off the site."]}, "run_times": {"this_property": ["Our DFT code, r²SCAN DFPT permittivity and Born charges with their ground state (20 atoms, 45 k-points, 45-point k-mesh for the density and further k-points of its own for the field's response): 67 s on 16 vCPUs (AMD EPYC).", "Our DFT code, RPA@r²SCAN dielectric matrix at one q-point with its ground state (20 atoms, 2 k-points, 1,970 empty bands, 150 eV screening cutoff): 2.2 min on 16 vCPUs (Intel Xeon).", "Our DFT code, DD-RSH-CAM single point (20 atoms, 24 k-points): 3.2 min on 16 vCPUs (AMD EPYC).", "Our DFT code, DD-RSH-CAM's screened stand-in single point with band energies (20 atoms, 24 k-points, bands at 1 k-point): 3.7 min on 16 vCPUs (AMD EPYC).", "Our DFT code, r²SCAN single point (20 atoms, 20 k-points): 9 s on 4 vCPUs (AMD EPYC).", "Our DFT code, r²SCAN single point (20 atoms, 84 k-points): 10 s on 16 vCPUs (AMD EPYC).", "Our DFT code, r²SCAN single point with band energies, 4 runs (20 atoms): from 6 s (20 k-points, bands at 37 k-points) to 14 s (20 k-points, bands at 72 k-points) on 16 vCPUs (AMD EPYC), summing to 38 s.", "Our DFT code, HSE06 single point with band energies (20 atoms, 24 k-points, bands at 1 k-point): 3.0 min on 16 vCPUs (AMD EPYC).", "Our DFT code, r²SCAN DFPT Γ-point phonons, permittivity and Born charges with their ground state (20 atoms, 45 k-points, 45-point k-mesh for the density and further k-points of its own for the field's response): 2.1 min on 16 vCPUs (AMD EPYC).", "pydefect, finite-size charge corrections, 16 runs: 2 to 4 s each on 4 vCPUs, summing to 42 s.", "Its runs, timed or not, include those on the perfect crystal, and the semilocal search for the defect's structures."]}}